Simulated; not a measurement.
{"formula": "Sc2ZnGa2", "space_group": "P4/mbm", "property": "optical response and colour of a metal", "method": {"name": "r²SCAN", "program": "dft", "known_error": "In our tests on 21 metals, its reflectance near 633 nm missed the measured one by 4 percentage points in the median, but by 19 to 28 in copper, TiN and AuAl₂, and in an earlier test by 38 in VN."}, "notes": ["The spectrum is that of independent particles, without local fields or spin–orbit coupling. The free electrons' damping isn't calculated, but taken as 0.1 eV. The transitions between bands are smeared by 0.1 eV, and their lifetimes, which would smooth peaks and dips, are left out.", "A reflectance is a flat surface's at normal incidence, and the colour is that of its mirror reflection in daylight. They and ε are means over polarisations. The film is free-standing and has that mean ε, and the sunlight is AM1.5G. The sphere is far smaller than the wavelength, and a value for a range is a mean over photon energy.", "The lowest plasmon is taken as the first energy at which ε₁ rises through zero with an ε₂ under 2, or under 5 if that zero is sharp. The strongest peak of energy loss can lie far higher. Over 8 eV ε₁ often grazes zero, so the plasmon can be many eV wide, and another zero could have counted. Its energy hasn't been tested against measurement."], "values": {"unscreened_plasma_energy_of_free_electrons_eV": 3.86, "least_unscreened_plasma_energy_over_polarisations_eV": 3.57, "polarisation_of_plasmon_and_onset": "across c", "lowest_plasmon_eV": 14.04, "interband_onset_eV": null, "reflectance_percent": {"450 nm": 51, "550 nm": 51, "633 nm": 53, "650 nm": 55}, "permittivity_at_633_nm": {"ε1": -3.7, "ε2": 19}, "interband_ε2": {"0.5 eV": 34, "0.75 eV": 27, "1 eV": 33, "1.25 eV": 30, "1.5 eV": 26, "2 eV": 18, "3 eV": 10, "5 eV": 12}, "plasmonic_quality_−ε1/ε2_at_633_nm": 0.2, "colour_CIELAB": {"L*": 77, "a*": 1, "b*": 0, "C*": 1}, "sunlight_absorbed_by_an_opaque_piece_percent": 43, "daylight_through_a_10_nm_film_percent": 26, "width_of_hyperbolic_range_eV": 0.0, "absorption_of_a_small_sphere_in_water_um2_per_um3": {"400 to 700 nm": 17, "700 to 1350 nm": 5.6}, "mean_interband_ε2_from_800_to_2500_nm": 30}, "structure": {"cell": {"a": 6.583, "c": 4.224}, "sites": [["Sc", "4g", 0.1686, 0.6686, 0], ["Zn", "2b", 0, 0, 0.5], ["Ga", "4h", 0.3643, 0.8643, 0.5]], "relaxed_in": "r²SCAN", "starting_structure": "a calculated one from the Open Quantum Materials Database"}, "ground_state": {"method": "r²SCAN", "program": "dft", "energy_above_hull_meV_per_atom": 44, "magnetic_order": "none"}, "notes_on_the_results": {"notes": ["The free electrons' plasma energy is 3.86 eV (4.0 across c and 3.6 along c). The plasmon is given for light polarised across c, where the crystal conducts best. That polarisation's ε₁ first rises through zero at 0.81 eV, but with an ε₂ of 30 that is too damped to count as a plasmon. The lowest zero that is sharp, or has little loss, is the plasmon at 14.04 eV.", "Up to 8 eV, the mean ε₂ of the transitions between bands has a local peak of 12 at 4.5 eV. For light polarised across c, the ε₂ of the transitions between bands is already over 1 at 0.3 eV, the lowest energy that is looked at, so no onset is given. A clear window, in which it stays under 1 just above the plasmon, is looked for only where the plasmon lies under 5 eV.", "At 633 nm, by axis, ε is −5.6 + 24i across c and −0.02 + 7.5i along c. Depending on the polarisation, it reflects 61% across c and 37% along c, a contrast of 24 points.", "The absorption of a small sphere of it in water has no strong, clear peak between 0.5 and 5 eV, but rises to 42 μm² per μm³ by 5 eV. The sphere's plasmon needs ε₁ near −3.5 and a small ε₂.", "From 1.97 eV to 3.61 eV, ε₁ is negative for one polarisation and positive for another, and that is the widest of several such stretches. But to count as hyperbolic it has to be larger in size than ε₂ in both, and no such range is 0.05 eV wide. Within that stretch it comes nearest at 2.64 eV, where ε is −8.6 + 13i across c and 7.7 + 6.9i along c."]}, "run_times": {"this_property": ["r²SCAN single point with independent-particle optics (10 atoms, 320 k-points, 80-point k-mesh for the optics, 136 bands, k·p interpolation between the k-points): 62 s on 4 vCPUs (AMD EPYC)."]}}